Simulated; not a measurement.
{"formula": "GdPdAuSi2", "space_group": "I-4m2", "property": "electric field gradients and quadrupole couplings", "method": {"name": "r²SCAN", "program": "our DFT code", "known_error": "These runs use our DFT code's usual PAW data, as the ground state did."}, "notes": ["The gradients are for atoms at rest. Vzz is the tensor's principal value of largest size. A coupling is the size of eQVzz/h, for the isotope's tabulated quadrupole moment Q (Stone, IAEA, INDC(NDS)-0833, 2021).", "Spin–orbit coupling is left out, which can move the gradients at and beside Gd and Au. In our tests it moved some heavy elements' by next to nothing, and Bi's in Bi₂Se₃ by over half.", "The gradient at Gd is less sure than the known error says: in our tests on three metals, Gd's was 0.4 to 1.6 times the measured one.", "The remaining notes are on the crystal's structure and ground state.", "r²SCAN can choose the wrong magnetic order in a metal."], "caution": "Some of these results are doubtful; see the notes after them.", "structure": {"cell": {"a": 4.19, "c": 10.129}, "sites": [["Gd", "2a", 0, 0, 0], ["Pd", "2c", 0, 0.5, 0.25], ["Au", "2d", 0, 0.5, 0.75], ["Si", "4e", 0, 0, 0.386]], "relaxed_in": "r²SCAN", "starting_structure": "a calculated one from the Open Quantum Materials Database"}, "values": {"sites": {"Gd": {"Vzz_1e21_V_per_m2": 0.88, "asymmetry": 0.05, "isotope": "155Gd", "quadrupole_coupling_size_MHz": 27.0, "highest_NQR_line_MHz": 13.5}, "Pd": {"Vzz_1e21_V_per_m2": -0.86, "asymmetry": 0.01, "isotope": "105Pd", "quadrupole_coupling_size_MHz": 13.8, "highest_NQR_line_MHz": 4.14}, "Au": {"Vzz_1e21_V_per_m2": -4.02, "asymmetry": 0.02, "Vzz_axis": "along c", "isotope": "197Au", "quadrupole_coupling_size_MHz": 53.1, "highest_NQR_line_MHz": 26.6}, "Si": {"Vzz_1e21_V_per_m2": -0.68, "asymmetry": 0.53}}}, "ground_state": {"method": "r²SCAN", "program": "our DFT code", "energy_above_hull_meV_per_atom": 0, "magnetic_order": "antiferromagnetic"}, "notes_on_the_results": {"notes": ["At Au, a coarser mesh of k-points changes the gradient by 5%.", "By Löwdin's projections in our DFT code, Au's d orbitals hold 9.54 electrons, and dxy + dx²−y² − (dxz + dyz)/2 − dz² is +0.02, with z along the axis of Vzz. These counts move charge from anions to cations, so they compare only between sites with like neighbours, and to about 0.03 electron. A positive imbalance makes Vzz more positive, but uneven p orbitals, which aren't counted, often outweigh it.", "The gradient at Pd is what is left of large parts that cancel. In our repeats of gradients over 0.3 × 10²¹ V/m² that passed our other checks, our DFT code's and VASP's sizes differed by over a quarter at 3 of 36 sites of Pd.", "The gradient at Au is less sure than the known error says. Those of linear gold(I) were 11 to 38% too small, and those of square-planar gold(III) up to 1.9 mm/s off, most of all where the measured one is near zero.", "At Gd, Pd and Si, a coarser mesh of k-points may change the gradient by up to a quarter, or by 0.04 × 10²¹ V/m² where it is small.", "The gradients are those of the magnetic state, whose order, uneven filling of the orbitals or slight distortion can give a site a gradient or an asymmetry that the structure's symmetry forbids. Where it makes a site's atoms differ, the largest is given. Vzz runs from −0.68 to −0.65 at Si. An NQR line leaves out the hyperfine field of that order, which would split it."]}, "run_times": {"this_property": ["Our DFT code, r²SCAN single point with electric field gradients (10 atoms, 2,304 k-points, spin-polarised): 2.4 min on 16 vCPUs (Intel Xeon).", "Our DFT code, r²SCAN single point with electric field gradients on a coarser k-mesh as a check (10 atoms, 1,152 k-points, spin-polarised): 5.6 min on 16 vCPUs (Intel Xeon).", "Our DFT code, r²SCAN single point (10 atoms, 576 k-points, spin-polarised): 2.6 min on 16 vCPUs (Intel Xeon).", "Together these used 2.8 vCPU-hours."]}}